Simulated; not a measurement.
{"formula": "Ca3Y3MnSe8", "space_group": "R-3m", "property": "altermagnetism and spin splitting", "method": {"name": "r²SCAN+rVV10", "program": "dft", "known_error": "Its classing of a given order agreed with a second analysis for all 137 antiferromagnets in our tests, so it is as sure as the calculated order and structure."}, "notes": ["These values belong to the calculated collinear order, which may well not be the real one, and another order would have others.", "The remaining notes are on the crystal's structure and ground state.", "Without a U, r²SCAN+rVV10 can turn an insulating sulfide or selenide with moments into a metal, as r²SCAN did GaV₄S₈ in our tests, though most such metals had no gap in HSE06 either.", "r²SCAN+rVV10 can give a metal moments that are too large, or that the real one lacks, and can choose the wrong order."], "caution": "The crystal's structure or ground state is in some doubt; see the notes after the results.", "values": {"is_altermagnet": false, "largest_spin_moment_within_a_sphere_μB": 4.48}, "structure": {"cell": {"a": 8.115, "c": 20.236}, "sites": [["Ca", "9d", 0.5, 0, 0.5], ["Y", "9e", 0.5, 0, 0], ["Mn", "3a", 0, 0, 0], ["Se", "6c", 0, 0, 0.2515], ["Se", "18h", 0.1628, 0.8372, 0.0785]], "relaxed_in": "r²SCAN+rVV10", "starting_structure": "a calculated one from the Alexandria database"}, "ground_state": {"method": "r²SCAN+rVV10", "program": "dft", "energy_above_hull_meV_per_atom": 55, "magnetic_order": "antiferromagnetic", "kind_of_order_is_decided_in_this_method": false}, "notes_on_the_results": {"notes": ["In the calculated order, spins are parallel out to 8.11 Å, and opposed in all of the Mn–Mn pairs at 8.21 Å and in all at 11.55 Å. The real crystal's pattern can be another.", "It isn't an altermagnet, since a translation takes one spin's atoms to the other's, which makes the two spins' bands the same at every k-point. None of the orders that were searched is one.", "The remaining notes are on the crystal's structure and ground state.", "The magnetic order is undecided, since the lowest states are too close to rank with confidence. The spins lie 8.1 Å or more apart and hardly couple, so they would be paramagnetic at all but the lowest temperatures.", "The ground state's Fermi level lies about 0.5 eV above a gap of about 0.8 eV, with 2 electrons between them for every 30 atoms."]}}